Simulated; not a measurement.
{"material": "amorphous SiO₂/largely crystalline HfO₂ with an oxide layer of 50% Ba and 50% Sc", "family": "dipole layers between amorphous silica and largely crystalline hafnia", "design": {"dopant": "Sc", "codopant": "Ba", "share": 50}, "added_cations_1e14_per_cm2": {"Ba": 3.63, "Sc": 3.63}, "method": "Learned potentials made this structure. NEP89 quenched the two films, and PET-MAD relaxed them, and then, with every mass set to 25 u, melted the middle of the stack at 5000 K, held it at 3200 K for 4.5 ps, cooled it to 1400 K in 9 ps and then to 100 K, and relaxed it. r²SCAN at 500 eV (PAW, Γ point, dipole correction) then relaxed it for up to 12 steps, towards 0.12 eV/Å. Atoms tagged 0 stayed where the potentials put them, and those tagged 2 moved as one body. The undoped stacks' and crystalline oxides' values were calculated beforehand in the DFT code, with the same PAW files. A threshold shift is the vacuum step of a blank, which is the same stack with a layer of HfO₂, less this stack's.", "check_against_measurements": "This method missed its check: for six elements, differences between mean shifts were 0.32 V off, where 0.25 was allowed and predicting no change gives 0.44. That supports a large change's direction, and not its size. The other quantities are unchecked. No measured shift was compared for Ba. Measured with Sc alone, in other stacks: −0.05 V for a whole film of its oxide, with fixed charge taken out (Adachi et al., ECS Transactions 11(4), 157, 2007).", "limits": "There is no silicon channel, gate metal or fixed charge, and the layer was put at the interface by hand. The potentials have no explicit long-range electrostatics. PET-MAD's energies favour large dipoles more than r²SCAN's do, so it probably exaggerates differences between layers. The slab's free faces can set its gap. The melt's height is fixed by an assumed volume for each oxide, which the added thickness mostly repeats.", "note": "This is one small glass. Its step scatters from glass to glass by 0.6 to 1.2 V, depending on the layer, so only the mean of many is a prediction. A state's shares are as the DFT code divides it among the atoms, and another division would give other shares.", "zero_of_the_shifts": "The blank only adds HfO₂ to HfO₂, which should shift nothing, yet its vacuum step lies 0.26 ± 0.05 V from that of the stack with no layer, for an unknown cause. So the zero of these shifts is unsure by about that much, and those from the blank were mostly more negative than the measured ones.", "threshold_shift_of_all_cells_V": {"mean": -0.88, "standard_error": 0.081, "cells": 128, "mean_from_the_stack_with_no_layer": -0.615}, "r2SCAN": {"vacuum_step_hafnia_less_silica_eV": -0.555, "slab_gap_eV": 4.076, "highest_filled_state_shares": {"O": 0.94, "Si": 0.01, "Hf": 0.01, "Ba": 0.01, "Sc": 0.04}, "lowest_empty_state_shares": {"O": 0.5, "Si": 0.04, "Hf": 0.07, "Ba": 0.26, "Sc": 0.14}, "threshold_shift_V": -1.089, "largest_force_left_eV_per_angstrom": 1.086, "dopants": {"Ba": {"effective_coordination_number": 5.52, "oxygen_bond_angstrom": 2.675, "share_of_its_oxygens_on_Si": 0.73, "share_of_its_oxygens_on_Hf": 0.27}, "Sc": {"effective_coordination_number": 4.94, "oxygen_bond_angstrom": 2.092, "share_of_its_oxygens_on_Si": 0.13, "share_of_its_oxygens_on_Hf": 0.73}}, "Si_O_Si_bridges": 44, "oxygens_on_one_Si": 8, "O_O_bonds": 0}, "structure_from_the_learned_potentials": {"cell_angstrom": [10.5, 10.5, 29.0], "elements": "O Si Si O O Si Si O O Si O O Si O O O O O Si O O O O O O O O O Si O O Si O O O Si Si O O O Si O O O Si O O Si O O Si Si Si O Si O O O O Si O O Si Si Si O Si Si O O O O O O Hf O Hf Hf O O O O Hf Hf O Hf O O O O O O Hf Hf O O Hf Hf O O Hf O O Hf Hf O O O O Hf Hf O O Hf O O Hf O O O O O Hf O O Hf O Hf O Hf O O O O Hf O O O Hf O O O O Hf O Ba Ba Ba O O O O Sc O O Sc Sc O Ba O Sc O", "tags": "011101000001011010001111010101010000000011110111101000111001010111011001112211222121221112221211221122122221111211211122121212111222221211221121111111111111111111", "positions_angstrom": [[0.079, 10.281, 7.548], [5.379, 2.685, 11.58], [7.974, 6.834, 12.105], [0.889, 3.674, 9.678], [1.404, 2.57, 7.344], [6.784, 3.448, 8.991], [5.028, 10.358, 6.912], [2.867, 2.865, 5.234], [10.083, 4.404, 7.568], [9.795, 4.608, 5.956], [2.537, 8.238, 8.316], [8.023, 2.788, 9.794], [1.362, 2.436, 5.723], [8.217, 8.486, 11.897], [2.202, 0.185, 12.704], [9.0, 10.304, 5.389], [7.972, 6.691, 13.665], [5.268, 10.115, 8.492], [1.043, 3.939, 8.144], [8.203, 4.44, 5.605], [8.452, 9.463, 9.386], [6.568, 6.374, 11.311], [9.852, 2.819, 11.683], [0.572, 9.148, 9.84], [4.459, 1.349, 6.609], [8.502, 0.551, 11.516], [0.972, 0.906, 5.332], [5.843, 7.684, 9.263], [0.024, 10.211, 5.911], [0.955, 4.91, 12.014], [4.045, 9.175, 6.379], [2.739, 1.681, 12.674], [6.815, 3.069, 7.388], [0.403, 8.743, 5.389], [2.076, 5.134, 7.749], [9.358, 0.05, 8.6], [3.682, 5.298, 7.971], [0.218, 3.483, 5.196], [10.279, 6.094, 5.506], [7.656, 1.917, 5.27], [5.859, 6.156, 9.828], [9.308, 6.238, 11.359], [5.106, 3.958, 12.596], [1.943, 2.511, 11.529], [0.621, 7.326, 6.13], [4.33, 5.527, 9.503], [4.214, 1.551, 11.867], [5.242, 9.107, 9.79], [6.285, 9.814, 10.859], [2.228, 7.192, 5.919], [6.286, 3.287, 13.715], [4.264, 2.882, 6.08], [7.805, 0.562, 6.134], [8.265, 0.832, 7.679], [8.99, 1.884, 10.697], [5.538, 2.892, 9.96], [6.814, 5.069, 9.069], [6.435, 10.212, 6.13], [4.238, 3.925, 7.338], [0.434, 6.44, 11.525], [4.31, 6.599, 7.218], [1.091, 6.585, 10.033], [3.308, 7.849, 6.928], [0.743, 3.524, 11.258], [1.053, 7.871, 9.035], [9.993, 1.18, 9.603], [7.058, 3.302, 5.817], [7.889, 9.675, 10.888], [1.007, 7.415, 12.62], [5.545, 3.432, 5.201], [0.199, 7.421, 7.714], [6.712, 2.236, 12.426], [4.435, 7.29, 20.216], [1.935, 5.619, 18.107], [4.216, 3.759, 22.278], [0.334, 3.762, 23.753], [8.305, 7.293, 18.458], [2.376, 9.988, 16.952], [5.632, 5.514, 21.796], [3.102, 5.509, 21.99], [2.776, 0.258, 23.801], [9.81, 5.748, 18.234], [6.88, 2.008, 23.379], [0.584, 5.442, 19.693], [8.353, 5.51, 21.991], [6.881, 9.008, 23.379], [2.72, 2.519, 14.021], [4.834, 0.274, 20.142], [4.499, 5.65, 18.185], [8.025, 7.258, 23.802], [5.585, 3.762, 23.751], [5.629, 2.012, 21.793], [3.272, 4.017, 18.236], [1.631, 9.007, 23.38], [3.83, 0.002, 15.654], [9.155, 0.528, 16.191], [1.63, 5.508, 23.381], [4.217, 7.259, 22.28], [1.728, 1.383, 16.55], [7.101, 1.383, 18.479], [1.63, 2.008, 23.379], [0.335, 0.262, 23.752], [9.152, 3.762, 16.39], [9.468, 3.759, 22.279], [9.467, 7.261, 22.279], [0.334, 7.264, 23.755], [0.38, 2.013, 21.795], [6.855, 7.256, 19.904], [9.813, 2.006, 18.235], [3.135, 7.168, 18.698], [5.937, 5.446, 19.642], [3.103, 9.008, 21.991], [9.765, 3.819, 20.15], [3.765, 2.05, 15.816], [8.026, 0.258, 23.801], [9.651, 7.307, 20.168], [0.598, 1.826, 19.723], [1.619, 8.284, 17.936], [2.775, 7.256, 23.803], [3.102, 2.011, 21.99], [8.673, 7.259, 16.404], [8.352, 9.01, 21.991], [5.582, 8.964, 19.572], [2.776, 3.758, 23.804], [0.18, 6.002, 15.214], [9.466, 0.26, 22.278], [9.667, 0.18, 20.109], [8.604, 0.177, 18.076], [7.183, 9.184, 18.352], [4.216, 0.26, 22.278], [5.584, 0.263, 23.751], [0.382, 5.514, 21.796], [8.353, 2.01, 21.989], [5.584, 7.262, 23.754], [0.542, 8.904, 19.678], [0.381, 9.012, 21.795], [4.12, 8.881, 18.116], [1.728, 7.211, 20.165], [6.881, 5.508, 23.38], [5.631, 9.012, 21.796], [1.292, 8.971, 15.598], [4.405, 3.814, 20.088], [8.026, 3.758, 23.803], [5.622, 2.095, 19.547], [1.604, 0.169, 19.094], [2.293, 0.38, 9.634], [10.434, 9.466, 13.54], [4.416, 9.466, 13.149], [7.27, 5.548, 18.064], [5.433, 2.454, 14.804], [6.94, 3.686, 19.716], [1.713, 3.477, 19.436], [10.256, 2.126, 16.301], [7.432, 4.179, 14.267], [3.061, 3.898, 16.264], [8.682, 5.543, 15.258], [8.568, 3.969, 18.365], [4.366, 2.263, 17.873], [2.357, 5.32, 14.294], [9.745, 8.886, 18.114], [0.184, 7.444, 16.551], [3.9, 9.088, 10.617]]}, "structure_after_r2SCAN": {"cell_angstrom": [10.5, 10.5, 29.0], "elements": "O Si Si O O Si Si O O Si O O Si O O O O O Si O O O O O O O O O Si O O Si O O O Si Si O O O Si O O O Si O O Si O O Si Si Si O Si O O O O Si O O Si Si Si O Si Si O O O O O O Hf O Hf Hf O O O O Hf Hf O Hf O O O O O O Hf Hf O O Hf Hf O O Hf O O Hf Hf O O O O Hf Hf O O Hf O O Hf O O O O O Hf O O Hf O Hf O Hf O O O O Hf O O O Hf O O O O Hf O Ba Ba Ba O O O O Sc O O Sc Sc O Ba O Sc O", "tags": "011101000001011010001111010101010000000011110111101000111001010111011001112211222121221112221211221122122221111211211122121212111222221211221121111111111111111111", "positions_angstrom": [[0.079, 10.281, 7.548], [5.356, 2.649, 11.51], [8.003, 6.783, 11.972], [0.925, 3.648, 9.68], [1.404, 2.57, 7.344], [6.825, 3.488, 8.982], [5.028, 10.358, 6.912], [2.867, 2.865, 5.234], [10.083, 4.404, 7.568], [9.795, 4.608, 5.956], [2.537, 8.238, 8.316], [8.072, 2.864, 9.802], [1.362, 2.436, 5.723], [8.109, 8.442, 11.85], [1.998, 0.252, 12.254], [9.0, 10.304, 5.389], [8.291, 6.574, 13.5], [5.268, 10.115, 8.492], [1.043, 3.939, 8.144], [8.203, 4.44, 5.605], [8.45, 9.464, 9.382], [6.568, 6.252, 11.305], [9.89, 2.8, 11.684], [0.546, 9.174, 9.79], [4.459, 1.349, 6.609], [8.496, 0.566, 11.489], [0.972, 0.906, 5.332], [5.828, 7.705, 9.325], [0.024, 10.211, 5.911], [0.803, 5.023, 11.99], [4.045, 9.175, 6.379], [2.767, 1.602, 12.508], [6.815, 3.069, 7.388], [0.403, 8.743, 5.389], [2.076, 5.134, 7.749], [9.358, 0.05, 8.6], [3.682, 5.298, 7.971], [0.218, 3.483, 5.196], [10.279, 6.094, 5.506], [7.656, 1.917, 5.27], [5.854, 6.162, 9.812], [9.267, 6.317, 11.061], [5.011, 3.85, 12.627], [2.053, 2.842, 11.724], [0.621, 7.326, 6.13], [4.323, 5.522, 9.501], [4.171, 1.542, 11.628], [5.213, 9.142, 9.842], [6.281, 9.91, 10.794], [2.228, 7.192, 5.919], [6.253, 3.17, 13.671], [4.264, 2.882, 6.08], [7.805, 0.562, 6.134], [8.265, 0.832, 7.679], [9.006, 1.884, 10.689], [5.566, 2.954, 9.916], [6.807, 5.116, 8.984], [6.435, 10.212, 6.13], [4.238, 3.925, 7.338], [0.348, 6.528, 11.443], [4.31, 6.599, 7.218], [1.168, 6.638, 10.033], [3.308, 7.849, 6.928], [0.727, 3.605, 11.268], [1.06, 7.901, 9.017], [9.993, 1.207, 9.57], [7.058, 3.302, 5.817], [7.857, 9.7, 10.883], [0.78, 7.57, 12.556], [5.545, 3.432, 5.201], [0.199, 7.421, 7.714], [6.705, 2.234, 12.34], [4.621, 7.002, 20.105], [2.062, 5.392, 17.909], [4.38, 3.471, 22.173], [0.499, 3.474, 23.647], [8.49, 7.026, 18.349], [2.463, 9.626, 16.797], [5.796, 5.226, 21.69], [3.266, 5.221, 21.885], [2.94, -0.03, 23.696], [10.011, 5.453, 18.073], [7.044, 1.72, 23.273], [0.733, 5.149, 19.602], [8.518, 5.222, 21.885], [7.045, 8.72, 23.273], [2.867, 2.098, 14.014], [4.982, -0.019, 20.029], [4.645, 5.363, 18.081], [8.19, 6.97, 23.697], [5.749, 3.474, 23.645], [5.793, 1.724, 21.688], [3.412, 3.74, 18.122], [1.795, 8.719, 23.275], [3.884, -0.364, 15.573], [9.235, 0.224, 16.131], [1.795, 5.22, 23.276], [4.382, 6.971, 22.174], [1.786, 0.996, 16.459], [7.248, 1.116, 18.428], [1.795, 1.72, 23.273], [0.499, -0.026, 23.646], [9.249, 3.454, 16.239], [9.632, 3.471, 22.173], [9.631, 6.973, 22.173], [0.498, 6.976, 23.649], [0.544, 1.725, 21.69], [7.045, 6.987, 19.792], [9.977, 1.739, 18.117], [3.301, 6.892, 18.614], [6.102, 5.18, 19.538], [3.267, 8.72, 21.885], [9.907, 3.55, 20.028], [3.9, 1.67, 15.769], [8.19, -0.03, 23.696], [9.817, 6.974, 20.04], [0.756, 1.548, 19.618], [1.751, 7.986, 17.876], [2.94, 6.968, 23.698], [3.266, 1.723, 21.884], [9.03, 6.929, 16.218], [8.517, 8.722, 21.885], [5.742, 8.685, 19.463], [2.941, 3.47, 23.699], [0.445, 5.485, 15.06], [9.631, -0.028, 22.172], [9.809, -0.072, 20.007], [8.742, -0.093, 18.05], [7.32, 8.888, 18.203], [4.38, -0.028, 22.172], [5.748, -0.025, 23.646], [0.546, 5.226, 21.691], [8.517, 1.722, 21.883], [5.748, 6.974, 23.649], [0.697, 8.625, 19.584], [0.545, 8.724, 21.689], [4.271, 8.573, 18.014], [1.903, 6.896, 20.081], [7.046, 5.22, 23.275], [5.796, 8.724, 21.69], [1.484, 8.481, 15.451], [4.561, 3.54, 19.98], [8.191, 3.47, 23.698], [5.748, 1.818, 19.472], [1.752, -0.116, 19.069], [2.278, 0.385, 9.571], [9.564, 8.721, 14.283], [3.032, 8.778, 13.153], [7.452, 5.292, 17.953], [5.52, 2.269, 14.796], [7.089, 3.418, 19.585], [1.851, 3.235, 19.322], [10.377, 1.814, 16.171], [7.333, 4.16, 14.203], [3.092, 3.505, 16.193], [8.872, 5.188, 15.075], [8.696, 3.653, 18.242], [4.497, 1.977, 17.794], [2.635, 4.682, 14.063], [9.874, 8.634, 18.058], [0.563, 6.678, 16.592], [3.852, 9.062, 10.626]]}, "run_times": ["melt and quench of 2 cells with the learned potential PET-MAD, 64 runs (162 atoms): 1,989 to 7,762 s each on 4 vCPUs (AMD EPYC, Intel Xeon).", "r²SCAN relaxation, 128 runs (162 atoms): 109 to 644 s each on 16 vCPUs (AMD EPYC, Intel Xeon).", "HSE06 single point, 4 runs (162 atoms): 524 to 730 s each on 16 vCPUs (AMD EPYC)."]}